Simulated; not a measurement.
{"property": "binding energies and charge levels of a defect pair", "host": "cuprite Cu₂O", "formula": "Cu2O", "space_group": "Pn-3m", "defect": "Mg on a site of Cu next to a vacancy of Cu", "symbol": "Mg_Cu–v_Cu", "method": "The defects' values and the gaps are calculated by DFT, and not measured. The main ones are the hybrid HSE06's, with r²SCAN's beside them where those were obtained. The program is the DFT code (and for some runs version 0.2.0), a plane-wave PAW code, at 420 eV, with one mean-value k-point in each supercell. In every functional the cell is held at r²SCAN's lattice, and the host's sites and the distances between them are r²SCAN's. At each charge r²SCAN relaxed many starts in the small cell (sites, bonds made or broken, spins and random moves), and the best of those in the main cell. HSE06 then relaxed the best few at the charges that might be stable, with further starts where a carrier might settle on one atom. Charged cells have Kumagai and Oba's correction (Phys. Rev. B 89, 195205), by our own code, with the static permittivity. Band edges are the perfect crystal's in the same functional, a hybrid's from a coarse mesh plus r²SCAN's change to a fine one, and they aren't shifted to the measured gap. As a check of the size, r²SCAN's lowest structures were relaxed again in the large cell. There is no spin–orbit coupling, dispersion term or vibrational energy. Each run's spin is collinear and fixed. Open shells with no net spin were tried only on dangling bonds in a covalent crystal, or where some moments had turned over by themselves. Holes on separate anions were mostly tried only with parallel spins, so their net spin is undecided.", "known_error": "Against 60 measured levels of pairs, most of them in Si and none a deep one in an oxide, this method's HSE06 missed by 0.09 eV on average and by at most 0.42, so close levels or spins may be in the wrong order, and 14 of the 60 came out metastable or at or beyond a band's edge. Against 18 measured binding energies HSE06 missed by 0.21 eV on average and by at most 0.74, nearly always binding too strongly. Other functionals' values weren't checked against measurements. Levels in wide-gap oxides and nitrides are probably less sure, since they move with the share of exact exchange. The large cell moved about 95% of r²SCAN's levels and bindings by 0.09 eV or less, though it tends to move a layered host's further. Searching 61 defects again, with three times the random moves, found a lower state in HSE06 for 5 of them, by 0.2 to 0.5 eV, and at 7 of 183 stable charges.", "definitions": "The two parts are nearest neighbours of their kinds of site, and an interstitial lies beside its partner or on an atom beside it. A binding energy is the separate parts' energy less the pair's, so it's positive where they attract. At a fixed charge the parts share it in the cheapest way that their counted states allow, which may leave a hole (h⁺) or an electron (e⁻) to the crystal. At a given Fermi level each has its own stable charge, and electrons come and go at that level. A neutral defect is the lowest of its neutral state and its charged ones with their carriers given to the crystal, at the band's edge or self-trapped. Each charge has the lowest sites, shape and spin that were found for it, so a level may join states on unlike sites. Levels are thermodynamic. Stable charges, structures and unlabelled values are HSE06's. A level at or just beyond an edge is of a localised state, and may lie inside the real gap, above all where HSE06's is too narrow. Another functional's values are for the same charges, from its own valence band, and may lie outside its own gap. They're left out where no such state was obtained in it, or its lowest isn't counted. A state isn't counted if a carrier has over 30% of its weight spread on the far half of the atoms, so shallow, hydrogen-like levels are missing, and such a donor or acceptor shows as charged across the gap. Nor is one in which the host breaks down at an extreme charge, by joining its anions with more holes than the parts bring or by further atoms leaving their sites, though most that have a milder charge's shape do count, as do most pairs with v_O at +2. Such states weren't searched in full. A state's energy is its cell's less the perfect cell's, with its electrons exchanged at the valence band's top and no reservoir for its atoms. Its nearest atoms are in Å from its middle. An atom's moment is the spin in its share of the cell, which can be a neighbour's dangling bond's. A small v is a vacancy.", "notes_with_values_in_HSE06_unless_they_name_another_method": ["Some of these results are doubtful; see the notes after them."], "band_gap_eV": {"HSE06": 2.03, "r2SCAN": 0.79}, "binding_energies": {"at_fixed_charge": [{"reaction": "Mg_Cu(+1) + v_Cu(-1) → Mg_Cu–v_Cu(0)", "binding_eV": {"HSE06": 2.27, "r2SCAN": 1.94, "r2SCAN_in_the_large_cell": 1.97}}], "by_fermi_level_in_HSE06": [{"fermi_level": "the valence band's top", "reaction": "Mg_Cu(+1) + v_Cu(0) + e⁻ → Mg_Cu–v_Cu(0)", "binding_eV": {"HSE06": 1.95}}, {"fermi_level": "mid-gap", "reaction": "Mg_Cu(+1) + v_Cu(-1) → Mg_Cu–v_Cu(0)", "binding_eV": {"HSE06": 2.27}}, {"fermi_level": "the conduction band's bottom", "reaction": "Mg_Cu(-1) + v_Cu(-1) → Mg_Cu–v_Cu(0) + 2 e⁻", "binding_eV": {"HSE06": 1.6}}], "between_neutral_defects_in_HSE06": {"binding_eV": {"HSE06": 3.52}, "with_their_carriers_in_the_crystal": []}}, "stable_charges_in_HSE06": [0], "charge_transition_levels": [], "parts_alone": {"Mg_Cu": {"stable_charges_in_HSE06": [1, 0, -1], "charge_transition_levels": [{"transition": "(+1/0)", "above_valence_band_eV": {"HSE06": 1.57, "r2SCAN": 0.6, "r2SCAN_in_the_large_cell": 0.62}, "below_conduction_band_in_HSE06_eV": 0.46}, {"transition": "(0/-1)", "above_valence_band_eV": {"HSE06": 1.83, "r2SCAN": 0.83, "r2SCAN_in_the_large_cell": 0.82}, "below_conduction_band_in_HSE06_eV": 0.2}]}, "v_Cu": {"stable_charges_in_HSE06": [0, -1], "charge_transition_levels": [{"transition": "(0/-1)", "above_valence_band_eV": {"HSE06": 0.32}, "below_conduction_band_in_HSE06_eV": 1.71}]}}, "states": [{"method": "HSE06", "charge": 0, "stable_for_fermi_levels_eV": [0.0, 2.03], "net_spin_μB": 0, "structure": "One Mg lies between the sites, with 4 O at 2.01 Å. A 2-fold site of Cu is empty, 1.50 Å from the Mg. A 2-fold site of Cu is empty, 1.50 Å from the Mg. The two empty sites are 3.00 Å apart.", "energy_eV": {"HSE06": 11321.1}, "of_which_Kumagai_Oba_correction_eV": 0, "nearest_atoms": ["Mg -0.01 0.00 0.00", "O 0.98 0.00 1.75", "O 0.98 0.00 -1.75", "O -0.98 1.76 0.00", "O -0.98 -1.76 0.00"]}], "search": {"charges_tried": [-2, -1, 0, 1], "r2SCAN_relaxations_in_the_small_cell": 235, "r2SCAN_relaxations_in_the_main_cell": 16, "HSE06_relaxations": 1}, "host_crystal": {"lattice": "relaxed in r²SCAN", "primitive_cell_Å": ["4.2457 0.0000 0.0000", "0.0000 4.2457 0.0000", "0.0000 0.0000 4.2457"], "atoms_Å": ["Cu 0.0000 0.0000 0.0000", "Cu 0.0000 2.1228 2.1228", "Cu 2.1228 2.1228 0.0000", "Cu 2.1228 0.0000 2.1228", "O 1.0614 1.0614 1.0614", "O 3.1842 3.1842 3.1842"], "static_permittivity_in_r2SCAN_xx_yy_zz": [9.2, 9.2, 9.2], "supercells": {"small": {"atoms": 72, "nearest_image_Å": 10.4}, "main": {"atoms": 120, "nearest_image_Å": 12.7, "matrix": [[-2, 1, 2], [2, -2, 1], [2, 1, 2]], "k_point": [0.23, -0.23, 0.25]}, "large": {"atoms": 240, "nearest_image_Å": 15.9}}}, "notes_on_the_results": {"notes_with_values_in_HSE06_unless_they_name_another_method": ["Mg_Cu(-1) has more of the host's atoms off their sites than at +1, so its further carriers may be held by the rearranged host as much as by the defect.", "v_Cu(0) has more of the host's atoms off their sites than at -1, so its further carriers may be held by the rearranged host as much as by the defect."]}, "run_times": ["search of many r²SCAN relaxations, four at a time, in the small cell, 7 runs (71 to 72 atoms): 1,041 to 2,174 s each on 16 vCPUs (AMD EPYC).", "r²SCAN relaxation, in the main cell, 17 runs: 57 to 216 s each on 8 vCPUs (AMD EPYC).", "HSE06 band edges, in the primitive cell (6 atoms): 10 s on 32 vCPUs (AMD EPYC).", "r²SCAN band edges, in the primitive cell, 2 runs (6 atoms): 4 to 7 s each on 32 vCPUs (AMD EPYC).", "HSE06 relaxation, in the main cell, 2 runs: 5 to 7 s each on one H100.", "r²SCAN relaxation, in the large cell, 2 runs: 5 to 6 s each on one H100."]}